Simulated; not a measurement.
{"formula": "AuInS", "space_group": "P2_1/c", "property": "electronic permittivity and Born charges", "method": {"name": "HSE06 perturbation theory, with the ions held, on the structure from r²SCAN", "program": "dft", "known_error": "In our tests of HSE06 on 19 crystals without moments, the electronic permittivity was typically 2% from the measured one, and at worst 35% too low."}, "notes": ["The indices and the reflectance, at normal incidence, hold well below the gap and above the vibrations, and the polarisability is by Clausius and Mossotti's relation. A single permittivity is a mean over directions, and the single index and the reflectance follow from the mean electronic permittivity. The principal indices are listed lowest first, and the birefringence is their spread.", "Tensors have x along a and y in the plane of a and b, and a Born tensor is that of the atom at its site's listed position, with a row for each direction of the field.", "The structure's stability wasn't tested in HSE06.", "The values leave out spin–orbit coupling.", "The remaining notes are on the crystal's structure and ground state.", "The gap in r²SCAN is typically 20 to 30% too narrow, by our tests."], "caution": "Some of these results are doubtful; see the notes after them.", "structure": {"cell": {"a": 6.608, "b": 6.419, "c": 7.206, "beta": 114.58}, "sites": [["Au", "4e", 0.2342, 0.2417, 0.2561], ["In", "4e", 0.3674, 0.6139, 0.1963], ["S", "4e", 0.1397, 0.6263, 0.8017]], "relaxed_in": "r²SCAN", "starting_structure": "a calculated one from the Alexandria database"}, "values": {"electronic_permittivity": 11.5, "refractive_index": 3.4, "principal_refractive_indices": [2.701, 3.587, 3.801], "birefringence": 1.1, "reflectance_below_the_gap": 0.297, "electronic_polarisability_Å3_per_formula_unit": 12.9, "electronic_permittivity_tensor": [[12.8, 0, 0.4], [0, 14.4, 0], [0.4, 0, 7.32]], "born_charges_e": [{"site": "Au", "mean": -0.19, "tensor": [[0.03, 0.03, 0.19], [-0.3, -0.06, -0.61], [0.14, -0.26, -0.52]]}, {"site": "In", "mean": 2.96, "tensor": [[2.97, -0.27, 0.08], [0.14, 3.4, 0.14], [-0.02, 0.22, 2.5]]}, {"site": "S", "mean": -2.77, "tensor": [[-3.0, 0.26, -0.27], [1.25, -3.34, 0.29], [-0.12, 0.22, -1.98]]}]}, "ground_state": {"method": "r²SCAN", "program": "dft", "energy_above_hull_meV_per_atom": 42, "magnetic_order": "none"}, "notes_on_the_results": {"notes": ["The DFT code puts the error of ε∞ from its k-points at 0.38, or 3.3% of its mean, which is within the 5% that we allow.", "Where the gap without exact exchange is narrow or closed, as it is here, HSE06's electronic permittivity can be far off."]}, "run_times": {"this_property": ["HSE06 single point (12 atoms, 36 k-points): 13 s on 16 vCPUs (AMD EPYC).", "HSE06 DFPT permittivity and Born charges with their ground state (12 atoms, 36 k-points, 8×8×8 k-mesh for the field's response in a reduced basis, 2×2×2 k-mesh for the exact exchange in that response): 48 min on 32 vCPUs (Intel Xeon).", "Together these used 26 vCPU-hours."]}}